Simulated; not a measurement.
{"formula": "Ba2SiSe4", "space_group": "P2_1/m", "property": "vacancy", "of": {"defect": "Ba vacancy", "site": ["Ba", "2e", 0.2956, 0.25, 0.5813], "charge": 0}, "method": {"name": "r²SCAN+rVV10 supercell, relaxed in a fixed cell", "program": "our DFT code", "known_error": "In 25 pure metals the vacancy's energy was 0.3 eV from the measured one on average and up to 1.1 eV off, and five vacancies other than O's in compounds with a gap were 0.2 to 1.1 eV too low; no alloy or metallic compound was checked, and of magnetic compounds only two oxides, whose O vacancies were 0.3 and 0.9 eV too high."}, "notes": ["It is in a supercell of 84 atoms that repeats every 14.1 Å.", "In the compound the chemical potential of Ba is at most its element's, and wherever it is lower, the vacancy costs less by as much.", "Only the neutral defect was calculated, though in a crystal with a gap a charged one may cost less.", "An element's sites are numbered in the order in which the structure lists them.", "The remaining notes are on the crystal's structure and ground state.", "The gap in r²SCAN+rVV10 is typically 20 to 30% too narrow, by our tests."], "caution": "Some of these results are doubtful; see the notes after them.", "structure": {"cell": {"a": 6.878, "b": 7.03, "c": 9.194, "beta": 109.24}, "sites": [["Ba", "2e", 0.2088, 0.25, 0.0415], ["Ba", "2e", 0.2956, 0.25, 0.5813], ["Si", "2e", 0.8007, 0.25, 0.2148], ["Se", "2e", 0.589, 0.25, 0.3595], ["Se", "2e", 0.6444, 0.25, 0.9534], ["Se", "4f", 0.0112, 0.5052, 0.277]], "relaxed_in": "r²SCAN+rVV10", "starting_structure": "a calculated one from the Materials Project"}, "values": {"formation_energy_with_its_atom_put_in_its_element_eV": 7.2, "the_same_with_no_atom_moved_eV": 7.49, "element_as": "bcc Ba (space group Im-3m)", "change_of_net_moment_muB": null, "is_lower_by_another_search": true}, "ground_state": {"method": "r²SCAN+rVV10", "program": "our DFT code", "energy_above_hull_meV_per_atom": 0, "magnetic_order": "none"}, "notes_on_the_results": {"notes": ["Of the sites that DFT relaxed, the cheapest is Ba2.", "Relaxing moves the nearest atoms: 8 Se by between 0.02 Å inwards and 0.26 Å outwards; 1 Si by under 0.01 Å.", "It has a moment of 0.35 μB. This cell's electrons don't divide between the spins in whole numbers, as a lone defect's would, so its moment is unsure. The crystal's gap in r²SCAN+rVV10 is 2.76 eV, and the vacancy leaves 2.0 empty states about 0.1 eV above the valence band.", "A learned potential (PET-OMat) gave DFT its first guesses, and found no other low minimum by pushing the atoms around this vacancy. Eight further starting structures for DFT had a new bond between two of the vacancy's anions. Those gave no clearly lower form. Also relaxed: Ba1 from a starting structure with bonded anions, 0.16 eV higher (its largest move is Se's 1.64 Å and its shortest new contact is Se–Se at 2.47 Å); Ba2 from a starting structure with bonded anions, 0.19 eV higher (its largest move is Se's 1.39 Å and its shortest new contact is Se–Se at 2.47 Å); Ba1 from its first guess, 0.32 eV higher (its largest move is Se's 0.25 Å); Ba1 from a starting structure with bonded anions, 0.77 eV higher. A hybrid might put the form with bonded anions lowest, since a functional without exact exchange favours holes that are spread out. HSE with 34.5% exact exchange and spin–orbit coupling puts the Te–Te pair of CdTe's Cd vacancy 0.52 eV under the tetrahedral form (Kavanagh et al., arXiv:2103.00984).", "Our separate study of its charges, by VASP in the same functional, gave the neutral vacancy 6.75 eV against its element. So a lower form may have been missed here, though that study's supercell and single k-point may account for a few tenths of an eV.", "The remaining notes are on the crystal's structure and ground state.", "Learned potentials relaxed some other structures of this formula and put them higher, and DFT didn't calculate them, so one may still be lower."]}, "run_times": {"this_property": ["The learned potential PET-OMat, relaxations of a supercell with a vacancy (83 atoms, 2 defect positions): 73 s on 16 vCPUs (AMD EPYC).", "Our DFT code, r²SCAN+rVV10 relaxation in a fixed cell, 18 runs (4 k-points): from 49 s (84 atoms, 5 steps) to 3.3 min (83 atoms, 10 steps) on 16 vCPUs, summing to 39 min.", "Our DFT code, r²SCAN+rVV10 single point, 24 runs (83 atoms): from 37 s to 3.1 min (both of those: 4 k-points, spin-polarised) on 16 vCPUs, summing to 37 min.", "Our DFT code, r²SCAN+rVV10 single point, 2 runs (14 atoms): 14 s (24 k-points) and 21 s (48 k-points) on 4 vCPUs (Intel Xeon 6975P-C).", "Together these used 21 vCPU-hours.", "Its runs, timed or not, include those on the perfect crystal, but not any shared ones behind its element's energy."]}}